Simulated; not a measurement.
{"formula": "MgSi2B12", "space_group": "Pnma", "property": "lattice thermal conductivity", "of": {"temperature_K": 300}, "method": {"name": "the phonons' Boltzmann equation with three-phonon, four-phonon and isotope scattering, and wave-like tunnelling between branches, on forces from r²SCAN", "program": "The DFT code, phono3py 4.13 and FourPhonon 1.3, with our own scripts for the force constants", "known_error": "In our test of r²SCAN near 300 K on 44 crystals that are bonded in three dimensions, it lay typically 13% above single crystals' measured values and 50% above polycrystals', and one in ten was off by a factor of 2."}, "notes": ["The conductivity is a mean over directions, for the perfect lattice as it is at 0 K, whether or not that survives to this temperature.", "The force constants were fitted to the forces in 36 randomly displaced supercells, with Born charges found by perturbation theory with r²SCAN.", "The strongest bonds set the cubic forces' share, which says little of a loosely held atom.", "The carriers' medians are weighted by the heat that each mode carries, and that of the free path needn't be the product of the other two. These medians follow whichever modes still carry the heat, so more scattering can raise them.", "Branches are counted from the lowest at each wavevector.", "The phonons' mesh has 75 wavevectors, and a listed mode's share of the heat is that of all its equivalent wavevectors together. The modes nearest Γ also stand for the longer waves that the mesh misses, so their shares, and those of the lowest frequencies, depend on the mesh.", "Tunnelling between branches is in the conductivity, and is left out of the shares of the heat and of the medians.", "The crystal is taken as perfectly ordered, and any mixing of its elements on one kind of site, as in a solid solution, would usually lower the conductivity, and greatly if their masses differ widely.", "Wavevectors q are in the reciprocal axes of the conventional cell.", "The remaining notes are on the crystal's structure and ground state.", "The gap in r²SCAN is typically 20 to 30% too narrow, by our tests."], "caution": "Some of these results are doubtful; see the notes after them.", "structure": {"cell": {"a": 11.003, "b": 6.113, "c": 8.377}, "sites": [["Mg", "4c", 0.0709, 0.25, 0.1589], ["Si", "4c", 0.0817, 0.25, 0.8679], ["Si", "4c", 0.4155, 0.25, 0.1012], ["B", "4c", 0.1007, 0.25, 0.4454], ["B", "4c", 0.1534, 0.25, 0.6487], ["B", "4c", 0.3526, 0.25, 0.3454], ["B", "4c", 0.403, 0.25, 0.5569], ["B", "8d", 0.1693, 0.5148, 0.9668], ["B", "8d", 0.1728, 0.017, 0.5301], ["B", "8d", 0.2082, 0.5919, 0.1662], ["B", "8d", 0.213, 0.091, 0.3335]], "relaxed_in": "r²SCAN", "starting_structure": "a measured one from the Crystallography Open Database"}, "values": {"conductivity_W_per_m_K": 22, "conductivity_by_axis_W_per_m_K": null, "isotopically_pure_conductivity_W_per_m_K": 23, "conductivity_in_100_nm_grains_W_per_m_K": 9.4, "frequency_below_which_heat_is_carried_in_100_nm_grains_cm-1": {"50%": 184, "90%": 401}, "percent_of_heat_by_the_lowest_three_branches_in_100_nm_grains": 26, "lattice_thermal_diffusivity_mm2_per_s": 9.7, "isochoric_heat_capacity_MJ_per_m3_K": 2.27, "heat_carriers": {"median_free_path_nm": 190, "median_speed_km_per_s": 7.2, "median_lifetime_ps": 22, "percent_of_heat_capacity_that_carries_half_the_heat": 0.37}, "frequency_below_which_heat_is_carried_cm-1": {"50%": 123, "90%": 291}, "percent_of_heat_by_frequency_cm-1": {"0 to 100": 26, "100 to 150": 37, "150 to 200": 18, "200 to 250": 7, "250 to 300": 2, "300 to 350": 3, "350 to 400": 2, "over 400": 5}, "percent_of_heat_by_branch": {"1": 15, "2": 25, "3": 10, "4": 6, "5": 5, "6": 3, "7 to 180": 37}, "modes_that_carry_the_most_heat": [{"branch": 3, "at": "q = (0, 0, 1/5)", "equivalent_wavevectors": 2, "frequency_cm-1": 106, "speed_km_per_s": 13, "lifetime_ps": 46, "percent_of_heat": 9.4}, {"branch": 7, "at": "q = (1/3, 0, 1/5)", "equivalent_wavevectors": 4, "frequency_cm-1": 150, "speed_km_per_s": 10, "lifetime_ps": 22, "percent_of_heat": 6.2}, {"branch": 2, "at": "q = (1/3, 0, 1/5)", "equivalent_wavevectors": 4, "frequency_cm-1": 106, "speed_km_per_s": 7.8, "lifetime_ps": 33, "percent_of_heat": 5.7}, {"branch": 4, "at": "q = (1/3, 0, 0)", "equivalent_wavevectors": 2, "frequency_cm-1": 123, "speed_km_per_s": 9.8, "lifetime_ps": 32, "percent_of_heat": 5.7}, {"branch": 2, "at": "q = (0, 1/5, 0)", "equivalent_wavevectors": 2, "frequency_cm-1": 90, "speed_km_per_s": 7.8, "lifetime_ps": 43, "percent_of_heat": 5.2}, {"branch": 1, "at": "q = (0, 1/5, 0)", "equivalent_wavevectors": 2, "frequency_cm-1": 77, "speed_km_per_s": 7.0, "lifetime_ps": 51, "percent_of_heat": 4.8}, {"branch": 9, "at": "q = (1/3, 1/5, 1/5)", "equivalent_wavevectors": 8, "frequency_cm-1": 199, "speed_km_per_s": 9.5, "lifetime_ps": 9.8, "percent_of_heat": 4.4}, {"branch": 2, "at": "q = (1/3, 1/5, 0)", "equivalent_wavevectors": 4, "frequency_cm-1": 114, "speed_km_per_s": 7.3, "lifetime_ps": 27, "percent_of_heat": 4.3}], "heat_capacity_weighted_anharmonic_linewidth_percent_of_frequency": 0.7, "cubic_forces_at_classical_thermal_displacements_percent_of_harmonic": 12, "four_phonon_percent_of_heat_carrying_phonons_scattering": 6, "tunnelling_percent_of_conductivity": 2}, "ground_state": {"method": "r²SCAN", "program": "dft", "energy_above_hull_meV_per_atom": 0, "magnetic_order": "none"}, "notes_on_the_results": {"notes": ["The values by direction aren't settled, since the mesh of phonons is too coarse for them.", "The conductivity would be 8% higher without four-phonon scattering, and unchanged in the relaxation-time approximation.", "Our own correction for the longest sound waves, which phono3py's mesh samples poorly, gives 22% of the conductivity.", "The grains' walls are taken to scatter every phonon. The conductivity in grains includes 0.48 W/(m K) of tunnelling, which was calculated again with the walls' scattering added to the modes' widths.", "By the fitted force constants, the lowest optical mode at Γ is 117 cm⁻¹, moving the atoms mostly along b, with 77% of its kinetic energy on Mg and 19% on B; and the lowest mode of the waves that double the cell, at q = (1/2, 0, 0), is 92 cm⁻¹, moving the atoms mostly along b, with 49% of its kinetic energy on B, 34% on Mg and 18% on Si. A mode can be low because its atoms are heavy, so these shares needn't show which atom is held most loosely.", "A separate calculation of its harmonic spectrum, by frozen waves, found no imaginary mode at its own wavevectors."]}, "run_times": {"this_property": ["Drawing of randomly displaced supercells: 6 s on 4 vCPUs (Intel Xeon).", "r²SCAN single point, 40 runs: from 17 s (180 atoms, 6 k-points) to 92 s (300 atoms, 9 k-points) on 16 vCPUs (AMD EPYC), summing to 21 min.", "r²SCAN DFPT permittivity and Born charges with their ground state (60 atoms, 36 k-points, further k-points of its own for the field's response): 50 s on 16 vCPUs (AMD EPYC).", "phono3py and FourPhonon, phonon Boltzmann transport with three-phonon scattering and randomly sampled four-phonon processes, after a fit of force constants to given forces (60 atoms, 75 three-phonon q-points): 13 min on 16 vCPUs (Intel Xeon).", "Together these used 9.3 vCPU-hours."]}}